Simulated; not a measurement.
{"formula": "Mg2Rh4AlSi", "space_group": "P4/mmm", "property": "relaxed structure and formation energy", "method": {"name": "r²SCAN", "program": "dft", "known_error": "On alloys and other crystals with few anions or none in our tests, it missed measured formation enthalpies by 0.05 eV per atom and volumes by 1.5% on average. Its competing phases and elements may have used any of our builds. Put on one zero, their energies agreed within 0.13 meV per atom in nine of ten, but about one magnetic run in fifty ended in another state."}, "notes": ["A learned potential took the relaxation's first steps, and DFT finished it. No distortion of lower symmetry was looked for, except any that an order of spins or orbitals brings, so the crystal may be unstable against one.", "The hull is built from a list of measured and predicted phases of these elements, in the same method. Most of those were relaxed by a learned potential and then loosely by DFT, which in a few left the potential's cell as it was.", "In our tests the cohesive energies of 22 transition metals missed by 0.4 eV per atom on average, and a compound carries its elements' errors in proportion.", "The states at the Fermi level are averaged over about 0.1 eV.", "A label such as Mg1 counts that element's sites, in the structure's order.", "The formation energy is relative to hcp Mg, fcc Rh, fcc Al and diamond Si.", "Our list of phases has no other structure of this formula, so none was compared."], "structure": {"cell": {"a": 4.233, "c": 6.002}, "sites": [["Mg", "1a", 0, 0, 0], ["Mg", "1d", 0.5, 0.5, 0.5], ["Rh", "4i", 0, 0.5, 0.2433], ["Al", "1b", 0, 0, 0.5], ["Si", "1c", 0.5, 0.5, 0]], "relaxed_in": "r²SCAN", "before_relaxation": {"source": "a guess, made by putting other elements into a known structure and scaling its cell", "space_group": "P4/mmm", "cell": {"a": 4.221, "c": 5.967}, "sites": [["Mg", "1a", 0, 0, 0], ["Mg", "1d", 0.5, 0.5, 0.5], ["Rh", "4i", 0, 0.5, 0.2468], ["Al", "1b", 0, 0, 0.5], ["Si", "1c", 0.5, 0.5, 0]]}}, "values": {"formation_energy_eV_per_atom": -0.88, "energy_above_hull_meV_per_atom": 0, "cohesive_energy_eV_per_atom": 5.06, "band_gap_eV": 0.0, "states_at_fermi_level_per_eV_per_atom": 0.18, "unenhanced_sommerfeld_coefficient_mJ_per_K2_per_mol_of_atoms": 0.43, "density_g_per_cm3": 7.96, "volume_Å3_per_atom": 13.44, "magnetic_order": "none", "dimensions_of_bonding": 3, "is_polar": false, "nearest_neighbours_Å": {"Mg–Rh": 2.57, "Rh–Si": 2.57, "Rh–Al": 2.62}, "neighbours": {"Mg1": "8 Rh at 2.57 Å, 4 Si at 2.99 Å and 2 Al at 3.00 Å", "Mg2": "8 Rh at 2.62 Å, 4 Al at 2.99 Å and 2 Si at 3.00 Å", "Rh": "4 Mg (2 at 2.57 and 2 at 2.62 Å), 2 Si at 2.57 Å, 2 Al at 2.62 Å and 6 Rh (1 at 2.92, 4 at 2.99 and 1 at 3.08 Å)", "Al": "8 Rh at 2.62 Å and 6 Mg (4 at 2.99 and 2 at 3.00 Å)", "Si": "8 Rh at 2.57 Å and 6 Mg (4 at 2.99 and 2 at 3.00 Å)"}, "lowest_mixture_of_other_formulas": [{"formula": "Mg2Rh3Si", "space_group": "Cmmm", "share_of_atoms": 0.6, "formation_energy_eV_per_atom": -0.768, "structure_is_from": "Alexandria"}, {"formula": "MgRh6Al5", "space_group": "Immm", "share_of_atoms": 0.3, "formation_energy_eV_per_atom": -1.107, "structure_is_from": "Alexandria"}, {"formula": "MgRh2Si", "space_group": "Fm-3m", "share_of_atoms": 0.1, "formation_energy_eV_per_atom": -0.799, "structure_is_from": "the Materials Project"}], "energy_above_that_mixture_meV_per_atom": -7}, "notes_on_the_results": {"notes": ["No lower state came from starting with parallel spins."]}, "run_times": {"relaxation_and_ground_state": ["The learned potential PET-MAD, first guess at the structure, which DFT may not use (8 atoms): 18 s on 4 vCPUs (AMD EPYC).", "r²SCAN single point, 5 runs (8 atoms): from 7 s (294 k-points, light settings) to 10 s (294 k-points, spin-polarised, light settings) on 4 vCPUs (AMD EPYC), summing to 44 s.", "r²SCAN relaxation (8 atoms, 384 k-points, 4 steps): 13 s on 4 vCPUs (AMD EPYC).", "r²SCAN single point with band energies (8 atoms, 392 k-points, bands at 207 k-points): 14 s on 4 vCPUs (AMD EPYC).", "Together these used 5.9 vCPU-minutes."]}}